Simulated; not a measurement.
{"title": "The residual resistivity of W (bcc) with Nb on sites of W, 25.0 for each 100 of all its sites", "composition, at.%": {"W": 75.0, "Nb": 25.0}, "the perfect crystal": "W (bcc), Im-3m (229)", "series": ["The residual resistivity of W (bcc) with Nb on sites of W", "The residual resistivity of W (bcc) with defects, about 25 for each 100 of all the crystal's sites", "The residual resistivity of metals with Nb on sites of the host, about 25 for each 100 of all the crystal's sites"], "method": "The Kubo–Greenwood formula, summed by our own script on the levels and velocities of plane-wave PAW DFT in VASP 6.6.1, in r²SCAN, PBEsol and LDA, all on structures that PBEsol relaxed at 400 eV on 2×2×2 k-points. Each method has one self-consistent run on each cell, on 8 other inequivalent k-points, at 400 eV, with a Gaussian smearing of 0.1 eV and the PBE PAW datasets Nb_pv and W. The runs have no spin, and no moments were tried. A periodic cell conducts perfectly by itself, so each one's conductivity, as a mean over directions, was summed with an added scattering rate η of 0.1 to 0.5 eV (a Lorentzian's half width), and fitted to 1/(ρ + aη) + cη. The result is the cells' mean ρ, and the extrapolation is our own. The atoms are at rest, so it leaves out phonons, as well as grain boundaries, surfaces, spin–orbit coupling and localisation beyond the cell.", "structures found by": "Three supercells of different shapes each had 200 W sites. In each, 50 random W atoms were replaced by Nb. Each cell was shaken and relaxed on the learned potential PET-MAD, and PBEsol then relaxed its atoms and its cell. The disorder is frozen in, and wasn't annealed. We didn't calculate whether the crystal would hold so much, or would hold it in this form, so a real film may instead have other defects, clusters or a second phase.", "our tests": "We compared about 680 of our results with about 3 defects for each 100 sites, in PBEsol, with the dilute limit by another method and program, which they needn't match exactly. In hosts with ample carriers, about 530 defects with no spin gave a median of 0.99 times that limit, with four fifths between 0.78 and 1.22 times, and all between 0.3 and 2.5. Another 70 weak scatterers, whose limit is under 5 µΩ·cm, gave 0.8 to 2.3 times, and 34 that were run with spin 0.2 to 1.9. In semimetals and other hosts with few carriers, 46 gave 0.1 to 3.3 times. That leaves out the cases that we call unresolved and ten whose guests lay in another place, and no larger amount was compared. The functionals share these errors, so their spread is no bound on them.", "lab check": "This method narrowly passed its lab check on crystals. r²SCAN (or PBEsol, for three with moments) was off by a factor of 1.32 on average, where our limit for passing is 1.35, against the measured residual resistivities of 21 crystals with 2 to 26% of vacancies or solutes. It gave 0.6 to 1.3 times the measured value, but 3.5 times for one nitride whose perfect crystal is unstable. It put in the right order all ten pairs that differ only in amount, and whose measured values differ by over 20%. None had interstitials or exchanged atoms, and none was of NiAl, TiN, Ru, Mo, Rh or Ir.", "doubts": ["Spin–orbit coupling, which these values lack, raised the resistivity of a lone defect of their sort by 45% in our other runs."], "results": {"r²SCAN": {"the residual resistivity, in µΩ·cm": 5.8, "the same from each cell alone, µΩ·cm": [5.4, 6.0, 5.8], "the same from η of 0.2 to 0.6 eV, µΩ·cm": 6.7, "the same for the perfect crystal, which should give zero, µΩ·cm": 0.1, "states at the Fermi level, per eV and atom": 0.39, "the perfect crystal's states there": 0.4}, "PBEsol": {"the residual resistivity, in µΩ·cm": 5.3, "the same from each cell alone, µΩ·cm": [4.8, 5.7, 5.4], "the same from η of 0.2 to 0.6 eV, µΩ·cm": 6.2, "the same for the perfect crystal, which should give zero, µΩ·cm": 0.1, "states at the Fermi level, per eV and atom": 0.42, "the perfect crystal's states there": 0.44}, "LDA": {"the residual resistivity, in µΩ·cm": 5.1, "the same from each cell alone, µΩ·cm": [4.3, 5.7, 5.1], "the same from η of 0.2 to 0.6 eV, µΩ·cm": 6.0, "the same for the perfect crystal, which should give zero, µΩ·cm": 0.1, "states at the Fermi level, per eV and atom": 0.42, "the perfect crystal's states there": 0.45}}, "the methods' range, as % of their mean": 13, "the resistivity over the number of defects for each 100 of all the sites, µΩ·cm": {"r²SCAN": 0.23, "PBEsol": 0.21, "LDA": 0.2}, "each element's rough share of the states at the Fermi level within the atoms' spheres, in r²SCAN, %": {"W": 73, "Nb": 27}, "the relaxed cells, in PBEsol": {"density, g/cm³": 16.7, "the perfect crystal's density, g/cm³": 19.7, "swelling over the perfect crystal with as many sites, % by volume (unsure by 0.5 points or more)": 3.1, "the largest principal strain of any cell against the perfect crystal, at equal volumes, % (unsure by up to 2 points)": 0.2, "rms move of the atoms from their sites, Å": 0.03, "shortest and typical distance from an atom of the first element to the nearest of the second, Å": {"Nb–Nb": [2.73, 2.77], "Nb–W": [2.69, 2.74], "W–W": [2.68, 2.71]}}, "the first cell": {"vectors, Å": [[-3.179, -6.351, -12.696], [3.183, -12.701, 6.346], [-14.298, -1.583, 4.757]], "atoms, Å": [["Nb", -11.14, -14.27, -4.78], ["Nb", -4.77, -7.93, -11.13], ["Nb", -9.54, -15.91, -3.18], ["Nb", -7.92, -14.29, -4.8], ["Nb", -3.18, -9.56, -9.53], ["Nb", -4.76, -14.3, -4.79], ["Nb", -15.87, -9.51, -6.36], ["Nb", -11.12, -7.95, -7.94], ["Nb", -14.31, -14.29, -1.6], ["Nb", -9.55, -12.67, -3.18], ["Nb", -6.37, -9.55, -6.36], ["Nb", -9.55, -15.88, 0.0], ["Nb", -7.94, -14.28, -1.58], ["Nb", -15.87, -9.52, -3.18], ["Nb", -4.78, -14.31, -1.6], ["Nb", -3.15, -12.71, -3.21], ["Nb", -3.18, -15.88, -0.01], ["Nb", 0.01, -15.86, -0.01], ["Nb", -12.71, -9.54, -3.19], ["Nb", -6.39, -6.36, -6.36], ["Nb", -4.78, -7.97, -4.74], ["Nb", -3.17, -6.35, -6.36], ["Nb", -9.54, -15.85, 3.16], ["Nb", -4.81, -11.09, -1.6], ["Nb", -3.16, -12.71, 0.02], ["Nb", -1.56, -11.1, -1.59], ["Nb", -14.29, -11.11, 1.57], ["Nb", -12.72, -6.35, -3.2], ["Nb", -11.09, -7.96, -1.59], ["Nb", -4.77, -4.75, -4.73], ["Nb", -3.17, -6.34, -3.14], ["Nb", -9.53, -15.86, 6.35], ["Nb", -4.78, -11.1, 1.61], ["Nb", -3.17, -9.48, 0.01], ["Nb", -4.75, -14.27, 4.76], ["Nb", 1.59, -11.1, 1.58], ["Nb", -12.72, -6.35, 0.02], ["Nb", -11.09, -4.76, -1.59], ["Nb", -12.71, -9.52, 3.2], ["Nb", -11.11, -7.94, 1.59], ["Nb", -6.35, -3.18, -3.16], ["Nb", -9.52, -9.52, 3.17], ["Nb", -11.13, -14.3, 7.95], ["Nb", -9.52, -12.67, 6.33], ["Nb", -1.58, -11.1, 4.77], ["Nb", -9.52, -3.18, 0.01], ["Nb", -9.54, -9.51, 6.34], ["Nb", -9.53, -12.7, 9.53], ["Nb", -7.93, -1.59, 1.59], ["Nb", -4.76, -1.59, 1.59], ["W", -9.54, -19.05, -3.18], ["W", -7.92, -17.48, -4.78], ["W", -6.35, -15.88, -6.37], ["W", -6.34, -19.05, -3.16], ["W", -4.76, -17.47, -4.77], ["W", -3.15, -15.88, -6.36], ["W", -1.61, -14.3, -7.95], ["W", -1.58, -17.46, -4.78], ["W", -14.33, -14.27, -4.76], ["W", -12.72, -12.68, -6.36], ["W", -14.31, -17.45, -1.58], ["W", -12.73, -15.89, -3.17], ["W", -9.54, -12.68, -6.39], ["W", -7.96, -11.13, -7.95], ["W", -6.36, -9.55, -9.51], ["W", -12.71, -19.04, -0.01], ["W", -11.13, -17.48, -1.59], ["W", -6.35, -12.69, -6.39], ["W", -4.78, -11.15, -7.95], ["W", -7.92, -17.5, -1.6], ["W", -6.34, -15.93, -3.18], ["W", -3.17, -12.7, -6.39], ["W", -1.6, -11.13, -7.95], ["W", -4.78, -17.49, -1.62], ["W", -3.14, -15.91, -3.2], ["W", -1.58, -14.32, -4.79], ["W", 0.01, -15.87, -3.19], ["W", -14.28, -7.95, -7.93], ["W", -14.28, -11.14, -4.78], ["W", -12.71, -9.54, -6.35], ["W", -12.72, -12.69, -3.18], ["W", -11.12, -11.11, -4.79], ["W", -9.53, -9.53, -6.34], ["W", -7.97, -7.95, -7.95], ["W", -6.36, -6.34, -9.52], ["W", -12.71, -15.88, 0.0], ["W", -11.17, -14.28, -1.58], ["W", -7.95, -11.1, -4.77], ["W", -4.77, -7.95, -7.97], ["W", -3.19, -6.31, -9.53], ["W", -11.15, -17.46, 1.56], ["W", -6.37, -12.67, -3.19], ["W", -4.77, -11.12, -4.78], ["W", -3.18, -9.56, -6.36], ["W", -7.92, -17.47, 1.56], ["W", -6.36, -15.91, 0.01], ["W", -1.59, -11.12, -4.79], ["W", -1.55, -14.29, -1.62], ["W", 0.02, -12.72, -3.19], ["W", -14.3, -7.91, -4.79], ["W", -12.72, -6.35, -6.36], ["W", -14.3, -11.14, -1.58], ["W", -11.1, -7.94, -4.79], ["W", -9.54, -6.35, -6.34], ["W", -12.69, -12.71, 0.0], ["W", -11.12, -11.12, -1.58], ["W", -9.52, -9.52, -3.19], ["W", -7.98, -7.94, -4.74], ["W", -4.77, -4.76, -8.0], ["W", -12.7, -15.86, 3.16], ["W", -11.14, -14.27, 1.58], ["W", -9.55, -12.69, 0.01], ["W", -7.95, -11.09, -1.58], ["W", -6.38, -9.51, -3.17], ["W", -7.94, -14.26, 1.58], ["W", -6.4, -12.7, 0.03], ["W", -3.17, -9.51, -3.2], ["W", -1.58, -7.95, -4.76], ["W", -6.35, -15.87, 3.15], ["W", -4.8, -14.28, 1.6], ["W", -1.56, -14.25, 1.61], ["W", 0.01, -12.71, 0.0], ["W", 1.59, -14.28, 1.59], ["W", -15.88, -6.33, -3.21], ["W", -14.31, -7.95, -1.57], ["W", -12.71, -9.55, -0.01], ["W", -9.51, -6.35, -3.2], ["W", -7.99, -4.78, -4.75], ["W", -12.68, -12.71, 3.17], ["W", -11.11, -11.14, 1.56], ["W", -9.51, -9.54, -0.01], ["W", -7.94, -7.94, -1.58], ["W", -6.38, -6.36, -3.13], ["W", -11.14, -14.28, 4.73], ["W", -9.53, -12.69, 3.16], ["W", -7.94, -11.11, 1.57], ["W", -6.38, -9.49, 0.0], ["W", -4.79, -7.92, -1.56], ["W", -1.56, -4.75, -4.74], ["W", -7.92, -14.24, 4.73], ["W", -6.37, -12.68, 3.17], ["W", -1.59, -7.9, -1.56], ["W", -3.16, -12.7, 3.18], ["W", -1.56, -11.09, 1.62], ["W", 0.0, -9.51, 0.02], ["W", -1.56, -14.27, 4.77], ["W", 0.0, -12.71, 3.18], ["W", -14.34, -4.76, -1.59], ["W", -14.32, -7.93, 1.6], ["W", -9.48, -6.35, 0.02], ["W", -7.92, -4.79, -1.57], ["W", -11.12, -11.1, 4.75], ["W", -7.92, -7.93, 1.57], ["W", -6.34, -6.36, 0.02], ["W", -4.76, -4.75, -1.54], ["W", -3.16, -3.15, -3.15], ["W", -7.9, -11.1, 4.74], ["W", -6.35, -9.5, 3.17], ["W", -4.77, -7.92, 1.6], ["W", -3.18, -6.33, 0.02], ["W", -1.58, -4.74, -1.56], ["W", -7.91, -14.29, 7.96], ["W", -6.36, -12.67, 6.34], ["W", -4.75, -11.09, 4.77], ["W", -3.18, -9.49, 3.18], ["W", -1.58, -7.92, 1.61], ["W", -0.02, -6.34, 0.02], ["W", -3.17, -12.68, 6.35], ["W", -0.01, -9.5, 3.18], ["W", 0.02, -12.7, 6.34], ["W", 1.58, -11.11, 4.78], ["W", -14.32, -4.77, 1.61], ["W", -12.71, -6.33, 3.2], ["W", -11.1, -4.77, 1.64], ["W", -12.72, -9.51, 6.36], ["W", -11.13, -7.89, 4.78], ["W", -9.51, -6.33, 3.19], ["W", -7.92, -4.78, 1.61], ["W", -6.33, -3.22, 0.0], ["W", -11.14, -11.08, 7.96], ["W", -7.91, -7.91, 4.74], ["W", -6.34, -6.35, 3.17], ["W", -4.76, -4.77, 1.6], ["W", -3.17, -3.19, -0.01], ["W", -1.59, -1.6, -1.58], ["W", -7.92, -11.11, 7.93], ["W", -6.34, -9.53, 6.31], ["W", -4.76, -7.93, 4.74], ["W", -3.18, -6.35, 3.17], ["W", -1.6, -4.78, 1.58], ["W", 0.01, -3.2, -0.02], ["W", -1.59, -7.94, 4.74], ["W", -0.01, -6.36, 3.17], ["W", -12.7, -3.18, 3.19], ["W", -12.7, -6.36, 6.34], ["W", -11.1, -4.76, 4.76], ["W", -9.54, -3.2, 3.19], ["W", -7.94, -4.77, 4.75], ["W", -6.34, -3.22, 3.19], ["W", 0.0, -19.04, -6.35]]}, "run_times": ["relaxations with the learned potential PET-MAD, and not DFT, 4 runs (200 atoms): 21 to 24 s each on 4 vCPUs (AMD EPYC).", "PBEsol relaxation, in VASP, 4 runs (200 atoms): 775 to 3,052 s each on 32 vCPUs (AMD EPYC, Intel Xeon).", "r²SCAN single point with optical matrix elements, in VASP, 6 runs (200 atoms): 2,029 to 4,557 s each on 32 vCPUs (AMD EPYC, Intel Xeon).", "PBEsol single point with optical matrix elements, in VASP, 6 runs (200 atoms): 1,462 to 4,067 s each on 32 vCPUs (AMD EPYC, Intel Xeon).", "LDA single point with optical matrix elements, in VASP, 6 runs (200 atoms): 1,051 to 5,835 s each on 32 vCPUs (AMD EPYC, Intel Xeon)."]}